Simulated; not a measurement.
{"formula": "Sn4SiS6", "space_group": "Cc", "property": "effective masses", "method": {"name": "r²SCAN+rVV10 without spin–orbit coupling or phonons, as the bare bands' conductivity masses, averaged over each edge's carriers at 300 K", "program": "The DFT code and BoltzTraP2 26.3.1", "known_error": "In our tests against HSE06 with spin–orbit coupling, r²SCAN's mean masses were 8% off for the electrons of 12 semiconductors and 13% off for the holes of nine, which were mostly too light."}, "notes": ["A carrier's mass is the harmonic mean over directions.", "The distance to the next band is the least at one k-point, among the states within 0.1 eV of the edge.", "Spin–orbit coupling on its heavy atoms can change the masses markedly.", "Coordinates of k are in the reciprocal axes of the conventional cell.", "The remaining notes are on the crystal's structure and ground state.", "The gap in r²SCAN+rVV10 is typically 20 to 30% too narrow, by our tests."], "values": {"electron_mass_mₑ": 1.2, "electron_masses_by_direction_mₑ": {"at 16° from a": 0.51, "at 16° from the normal to the ab plane": 2.8, "along b": 5.5}, "electron_density_of_states_mass_mₑ": 3.1, "effective_density_of_conduction_states_at_300_K_per_cm3": 1.4e+20, "conduction_bottom_at": "near k = (0.17, 0.03, 0.33)", "distance_to_the_next_conduction_band_eV": 0.0, "hole_mass_mₑ": 1.9, "hole_masses_by_direction_mₑ": {"at 2° from a": 0.88, "along b": 4.2, "at 2° from the normal to the ab plane": 5.0}, "hole_density_of_states_mass_mₑ": 3.4, "effective_density_of_valence_states_at_300_K_per_cm3": 1.6e+20, "valence_top_at": "zone-boundary point k = (0.5, 0.5, −0.5)", "distance_to_the_next_valence_band_eV": 0.16}, "structure": {"cell": {"a": 16.271, "b": 6.845, "c": 13.468, "beta": 126.44}, "sites": [["Sn", "4a", 0, 0.0415, 0], ["Sn", "4a", 0.0293, 0.3995, 0.2979], ["Sn", "4a", 0.1812, 0.1904, 0.805], ["Sn", "4a", 0.3225, 0.3161, 0.1938], ["Si", "4a", 0.2707, 0.2071, 0.5916], ["S", "4a", 0.0298, 0.2198, 0.8472], ["S", "4a", 0.1155, 0.2639, 0.5243], ["S", "4a", 0.1439, 0.1491, 0.2154], ["S", "4a", 0.3116, 0.4455, 0.5319], ["S", "4a", 0.3057, 0.0549, 0.0352], ["S", "4a", 0.3605, 0.1771, 0.7861]], "relaxed_in": "r²SCAN+rVV10", "starting_structure": "a calculated one from the Alexandria database"}, "ground_state": {"method": "r²SCAN+rVV10", "program": "dft", "energy_above_hull_meV_per_atom": 105, "magnetic_order": "none"}, "run_times": {"this_property": ["r²SCAN+rVV10 single point with band energies, 7 runs (22 atoms, 24 k-points): from 7 s (bands at 1 k-point) to 81 s (bands at 320 k-points) on 16 vCPUs (AMD EPYC), summing to 5.7 min.", "BoltzTraP2, band interpolation and Boltzmann transport (22 atoms, 6 bands, 736 irreducible k-points): 23 s on 4 vCPUs (AMD EPYC).", "Together these used 92 vCPU-minutes."]}}